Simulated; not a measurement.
{"formula": "VCu4Au5", "space_group": "P4/mmm", "property": "magnetic ground state among collinear orders", "method": {"name": "r²SCAN", "program": "dft", "known_error": "On metals of V to Ni other than oxides and halides in our tests, it told rightly whether a magnet has a net moment or is an antiferromagnet in 82 of 96, made strong magnets' net moments 14% too large on average, and gave moments to 13 of 22 that have no magnetic order. Its competing phases and elements may have used any of our builds. Put on one zero, their energies agreed within 0.13 meV per atom in nine of ten, but about one magnetic run in fifty ended in another state."}, "notes": ["The moments are spins alone, and a site's is that within a sphere whose radius is about 0.4 of its atom's shortest bond.", "The values with spin–orbit coupling rest on a further run, with no atom moved and the spins started along c. All the others leave it out.", "Plain r²SCAN's moments in the antiferromagnetic metals that we tested were about right where the measured ones are large, but 1 to 2 μB too high where those are about 2 μB or less. Plain r²SCAN also gives moments, small or large, to many metals that have no magnetic order."], "caution": "Some of these results are doubtful; see the notes after them.", "values": {"magnetic_order": "antiferromagnetic", "kind_of_order_is_decided_in_this_method": true, "net_moment_μB_per_formula_unit": 0.0, "site_moments_μB": {"V": [2.08, -2.08]}, "with_spin_orbit": {"sizes_of_spin_moments_μB": {"V": 2.06}}, "without_it_on_the_same_k_points": {"sizes_of_spin_moments_μB": {"V": 2.08}}, "list_of_orders": [{"order": "spins opposed in all of the V–V pairs at 2.89 Å and none at 17.70 Å", "energy_meV_per_magnetic_atom": -186}, {"order": "the ground state's order (spins opposed in all of the V–V pairs at 2.89 Å and all at 17.70 Å)", "energy_meV_per_magnetic_atom": -175}, {"order": "spins opposed in half of the V–V pairs at 2.89 Å and all at 17.70 Å", "energy_meV_per_magnetic_atom": -148}, {"order": "parallel spins", "energy_meV_per_magnetic_atom": 0}]}, "structure": {"cell": {"a": 2.895, "c": 17.701}, "sites": [["V", "1a", 0, 0, 0], ["Cu", "2g", 0, 0, 0.207], ["Cu", "2g", 0, 0, 0.4021], ["Au", "1d", 0.5, 0.5, 0.5], ["Au", "2h", 0.5, 0.5, 0.1076], ["Au", "2h", 0.5, 0.5, 0.3039]], "relaxed_in": "r²SCAN", "starting_structure": "a calculated one from the Alexandria database"}, "ground_state": {"method": "r²SCAN", "program": "dft", "energy_above_hull_meV_per_atom": 16}, "notes_on_the_results": {"notes": ["By their coarse meshes of k-points, the list's energies can be several meV off.", "Spins are opposed in all of the V–V pairs at 2.89 Å and in none at 4.09 Å. The spins form alternating (111) layers, 2.0 Å apart.", "This is the lowest state found from 13 collinear starts. The list's distances and energies, per V, are from rougher runs with fewer k-points, on one structure close to the final one. With the two compared states relaxed and with the full k-points, this state lies 168 meV per V below parallel spins. The order that is lowest in the list ends 3.5 meV per V above this one. The list leaves out further states, from +3.8 up."]}}